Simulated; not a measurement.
{"formula": "Cs2RbAl3F12", "space_group": "R-3m", "property": "relaxed structure and formation energy", "method": {"name": "r²SCAN", "program": "dft", "known_error": "On oxides and halides in our tests, it missed measured formation enthalpies by 0.07 eV per atom and volumes by 1% on average. Its competing phases and elements may have used any of our builds. Put on one zero, their energies agreed within 0.13 meV per atom in nine of ten, but about one magnetic run in fifty ended in another state."}, "notes": ["A learned potential took the relaxation's first steps, and DFT finished it. No distortion of lower symmetry was looked for, except any that an order of spins or orbitals brings, so the crystal may be unstable against one.", "The hull is built from a list of measured and predicted phases of these elements, in the same method. Most of those were relaxed by a learned potential and then loosely by DFT, which in a few left the potential's cell as it was.", "A label such as F1 counts that element's sites, in the structure's order.", "The formation energy is relative to bcc Cs, bcc Rb, fcc Al and F₂ molecules.", "Our list of phases has no other structure of this formula, so none was compared.", "The gap of a halide in r²SCAN is typically 25 to 35% too narrow, by our tests."], "structure": {"cell": {"a": 7.08, "c": 19.036}, "sites": [["Cs", "6c", 0, 0, 0.3829], ["Rb", "3a", 0, 0, 0], ["Al", "9d", 0.5, 0, 0.5], ["F", "18h", 0.1243, 0.8757, 0.1559], ["F", "18h", 0.1463, 0.8537, 0.7424]], "relaxed_in": "r²SCAN", "before_relaxation": {"source": "a calculated one from the Alexandria database", "space_group": "R-3m", "cell": {"a": 7.205, "c": 19.375}, "sites": [["Cs", "6c", 0, 0, 0.3804], ["Rb", "3a", 0, 0, 0], ["Al", "9d", 0.5, 0, 0.5], ["F", "18h", 0.1242, 0.8758, 0.1575], ["F", "18h", 0.1494, 0.8506, 0.7427]]}}, "values": {"formation_energy_eV_per_atom": -3.654, "energy_above_hull_meV_per_atom": 0, "cohesive_energy_eV_per_atom": 4.96, "band_gap_eV": 8.0, "gap_is_direct": false, "least_direct_gap_eV": 8.06, "density_g_per_cm3": 3.98, "volume_Å3_per_atom": 15.3, "magnetic_order": "none", "dimensions_of_bonding": 3, "is_polar": false, "nearest_neighbours_Å": {"Al–F": 1.75, "Rb–F": 2.71, "Cs–F": 2.98}, "neighbours": {"Cs": "15 F at 2.98 to 3.58 Å", "Rb": "6 F at 2.71 Å [RbF₆ octahedron, angles 86 to 94°; 6 more F at 3.34 Å]", "Al": "6 F (2 at 1.75 and 4 at 1.85 Å) [AlF₆ octahedron]", "F1": "2 Al at 1.85 Å (146° apart) and 2 Cs at 3.27 and 3.53 Å", "F2": "1 Al at 1.75 Å, 1 Rb at 2.71 Å and 3 Cs (1 at 2.98 and 2 at 3.58 Å)"}, "shortest_distances_of_other_pairs_Å": {"Al–Al": 3.54, "Rb–Al": 3.77}, "lowest_mixture_of_other_formulas": [{"formula": "CsAlF4", "space_group": "P-62m", "share_of_atoms": 0.667, "formation_energy_eV_per_atom": -3.653, "structure_is_from": "the Materials Project"}, {"formula": "RbAlF4", "space_group": "Pmmn", "share_of_atoms": 0.333, "formation_energy_eV_per_atom": -3.654, "structure_is_from": "the Materials Project"}], "energy_above_that_mixture_meV_per_atom": 0}, "notes_on_the_results": {"notes": ["Through its 6 F, Al shares corners with 4 Al (Al–F–Al 146°). That count leaves out Cs and Rb.", "No moments survive from a start with parallel spins.", "The band gap is indirect, from a point near k = (0.11, 0.11, 1.5) to Γ. The least direct gap lies at Γ. Here k is in the reciprocal axes of the conventional cell."]}, "run_times": {"relaxation_and_ground_state": ["The learned potential PET-MAD, first guess at the structure, which DFT may not use (18 atoms): 14 s on 4 vCPUs (AMD EPYC).", "r²SCAN single point, 2 runs (18 atoms): 21 s (50 k-points, spin-polarised) and 34 s (162 k-points) on 4 vCPUs (Intel Xeon).", "r²SCAN relaxation (18 atoms, 50 k-points, 4 steps): 31 s on 4 vCPUs (Intel Xeon).", "r²SCAN single point with band energies, 2 runs (18 atoms, 50 k-points): 18 s (bands at 33 k-points) and 24 s (bands at 14 k-points) on 4 vCPUs (Intel Xeon).", "Together these used 9.5 vCPU-minutes."]}}